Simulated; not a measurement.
{"molecule": "ReOF3", "what": "The cross section and rate for the ionisation of trifluorooxorhenium by electrons, with its polarisability, in the gas", "formula": "F3ORe", "about": "Each species is calculated as one molecule in vacuum, in its lowest form found. Molecules are chosen to fill series, and some have never been made.", "series": ["The ions of MOF3, in the gas", "The ions of ReOₙF3, in the gas", "The ions of ReOFₙ, in the gas"], "method": {"structure": "The lowest form found of the neutral, a triplet, from starts that the learned potential OrbMol-v2 proposed. It was relaxed in ωB97X-D3(BJ), in PySCF.", "cross_section": "The binary-encounter-Bethe (BEB) model of Kim and Rudd (Phys. Rev. A 50, 3954), a formula with no fitted constant, on the binding and kinetic energies of Hartree–Fock orbitals from PySCF 2.15.1. Those are in def2-TZVP. The level with the largest share (95%) of the orbital that ωB97X-D3(BJ)'s ion lacks is moved to ωB97M-V's vertical ionisation energy, as is any that lies above that, and the others keep Hartree–Fock's energies, which are often too deep. The rates depend strongly on those levels, so they're rougher than the peak. It's the total over all the ions that a collision gives, but leaves out excitation followed by autoionisation. Orbitals of like energies are listed together. Atoms beyond Ne have that basis uncontracted, and SBKJC core potentials, after Huo and Kim (Chem. Phys. Lett. 319, 576). Ionisation from those cores is left out.", "on_G₀W₀'s_levels": "The same sum, on ωB97X-D3(BJ)'s orbitals in that basis, with their binding energies from PySCF's G₀W₀ (density-fitted, by analytic continuation), and with no level moved. Each estimates a band of the photoelectron spectrum, without spin–orbit coupling, though beyond about 20 eV a real band often breaks up into satellites. Levels that DFT puts deeper than 40 eV only keep DFT's energies, and are marked so. A level's make-up is Löwdin's, in the free atoms' orbitals. Each spin has levels of its own, which only roughly stand for the ion's multiplets.", "dipole_and_polarisability": "ωB97M-V without its VV10 term, in PySCF, with all electrons in x2c-TZVPPall and diffuse functions. The polarisability is the electronic part alone, from the dipole in small static fields."}, "checks_against_measurements": ["On 1 measured peak cross section of a transition metal's compound, BEB on Hartree–Fock's levels is off by 0.30 Å² (2.0%), but that is too few to judge. BEB on G₀W₀'s levels is off by 9.7%.", "The rates, and the cross sections away from the peak, aren't checked.", "On 23 measured first photoelectron bands of transition metals' compounds (mostly closed shells), G₀W₀ is off by a mean of 0.25 eV (2.6%) and at most 0.7 eV, which passes the limit of 5% that was set beforehand. Their deeper levels aren't checked.", "On 16 measured polarisabilities (of hydrides, halides, three metallocenes and OsO4), ωB97M-V is off by a mean of 0.31 Å³ (3.6%), which passes the limit of 6% that was set beforehand, as do its trends. It had no case like this one, so this counts as unchecked."], "vertical_ionisation_energy_eV": {"ωB97M-V": 10.52, "PBE0-D3(BJ)": 10.4, "r²SCAN-D4": 10.01, "B2GP-PLYP-D3(BJ)": 10.15, "CCSD(T)": 10.32}, "Hartree–Fock_orbitals_[binding_eV,kinetic_eV,electrons]": [[12.9, 64.4, 1], [13.4, 75.5, 1, "moved to the ionisation energy"], [15.7, 64.6, 1], [16.5, 66.6, 3], [17.1, 85.8, 1], [17.3, 76.2, 2], [17.9, 83.1, 3], [18.3, 82.4, 3], [19.1, 75.6, 3], [19.5, 73.8, 2], [20.2, 71.9, 4], [20.6, 75.2, 1], [21.0, 67.1, 1], [36.0, 81.5, 1], [36.9, 84.0, 1], [42.9, 106.1, 5], [43.6, 104.7, 1], [61.1, 54.3, 2], [63.2, 52.9, 1], [65.6, 53.2, 3], [105.0, 40.1, 1], [107.7, 39.6, 1], [562.5, 794.6, 2], [716.0, 1013.4, 6]], "BEB_cross_section_Å²": {"12 eV": 0.0485, "15 eV": 0.197, "20 eV": 0.866, "30 eV": 3.24, "50 eV": 5.85, "70 eV": 6.99, "100 eV": 7.58, "200 eV": 7.04, "500 eV": 4.69, "1000 eV": 3.0}, "its_peak": {"eV": 116, "Å²": 7.63}, "BEB_rate_coefficient_for_Maxwellian_electrons_m³_per_s": {"kT = 2 eV": {"value": 3.5e-17, "with_the_methods'_highest_and_lowest_ionisation_energies": [3.5e-17, 4.4e-17]}, "kT = 3 eV": {"value": 4e-16, "with_the_methods'_highest_and_lowest_ionisation_energies": [4e-16, 4.5e-16]}, "kT = 5 eV": {"value": 3.9e-15, "with_the_methods'_highest_and_lowest_ionisation_energies": [3.9e-15, 4.1e-15]}, "kT = 10 eV": {"value": 3.1e-14, "with_the_methods'_highest_and_lowest_ionisation_energies": [3.1e-14, 3.1e-14]}}, "on_G₀W₀'s_levels": {"G₀W₀_levels_[binding_eV,kinetic_eV,electrons,make-up]": [[10.4, 76.2, 1, "63% Re 5d, 32% F 2p"], [10.6, 64.0, 1, "52% Re 5d"], [14.5, 73.9, 1, "53% O 2p, 41% F 2p"], [14.5, 78.9, 3, "61% F 2p, 35% O 2p"], [14.9, 76.7, 2, "56% F 2p, 38% O 2p"], [15.2, 79.1, 2, "64% F 2p, 30% O 2p"], [15.2, 88.5, 1, "95% F 2p"], [15.8, 81.4, 4, "88% F 2p"], [16.6, 73.1, 3, "70% F 2p"], [17.1, 71.6, 2, "57% F 2p, 20% Re 5d"], [17.5, 69.3, 3, "58% F 2p, 28% Re 5d"], [17.8, 65.8, 1, "53% F 2p, 33% Re 5d"], [18.0, 76.2, 2, "68% F 2p, 20% Re 5d"], [30.6, 84.2, 2, "80% O 2s"], [36.7, 108.0, 4, "93% F 2s"], [37.3, 105.3, 2, "88% F 2s"], [55.6, 54.0, 2, "98% Re 5p", "DFT's"], [57.4, 53.3, 4, "97% Re 5p", "DFT's"], [94.9, 40.4, 2, "98% Re 5s", "DFT's"], [525.6, 793.9, 2, "100% O 1s", "DFT's"], [674.4, 1012.9, 6, "100% F 1s", "DFT's"]], "BEB_cross_section_Å²": {"12 eV": 0.105, "15 eV": 0.353, "20 eV": 1.84, "30 eV": 4.72, "50 eV": 7.68, "70 eV": 8.89, "100 eV": 9.41, "200 eV": 8.51, "500 eV": 5.57, "1000 eV": 3.53}, "its_peak": {"eV": 107, "Å²": 9.43}, "BEB_rate_coefficient_for_Maxwellian_electrons_m³_per_s": {"kT = 2 eV": 7.2e-17, "kT = 3 eV": 7.7e-16, "kT = 5 eV": 6.7e-15, "kT = 10 eV": 4.5e-14}, "agreement": "Its first level, at 10.44 eV, is 2% below ωB97M-V's vertical ionisation energy without its spin–orbit shift. Its peak is 24% above that on Hartree–Fock's levels, and its rate at kT = 3 eV is 92% above theirs."}, "in_ωB97M-V": {"dipole_moment_D": 1.25, "mean_polarisability_Å³": 6.11}, "atoms_in_ωB97X-D3(BJ)_Å": "Re 0.000 0.000 0.000; O -0.165 1.337 -0.971; F -0.476 0.428 1.749; F 1.614 -0.672 0.671; F -0.145 -1.546 -1.028", "run_times": ["ωB97X-D3(BJ) relaxations of a neutral species, with its vibrations, and its single points in four functionals and with spin–orbit coupling, and its ions at that structure, its Hartree–Fock orbitals and its dipole in small fields, in PySCF (5 atoms): 1,316 s on 4 vCPUs (AMD EPYC).", "ωB97X-D3(BJ) single points of a neutral and its cation, with the neutral's Hartree–Fock orbitals and G0W0 levels, in PySCF (5 atoms): 53 s on 4 vCPUs (AMD EPYC)."]}